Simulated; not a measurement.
{"material": "K(110) on ThO₂(111) (fluorite structure)", "family": "metal films on oxides and halides", "design": {"metal": "K(110)", "substrate": "ThO2(111)"}, "interface": "K(110) on ThO₂(111) (fluorite structure)", "metal_structure": "bcc", "model": "A clean film on a clean face, at 0 K. It is strained to a common cell with at least six of its atoms to a layer, and never to a smaller one or a multiple of that, even where the two lattices match, so it usually meets the face at many different sites. The work of adhesion is the work to part them, or twice the metal's surface energy if that is less. The contact angle follows from it by the Young–Dupré equation.", "method": "r²SCAN+rVV10 with PAW at 450 eV, in the DFT code. The learned potential PET-MAD searched for the face's reconstruction and the film's placing, and DFT relaxed the lowest that it found, with the ceramic's lower half held and the film's outer layers rigid. There is no dipole correction. Each material's crystal and surface energy, and an insulator's band edges, were calculated once beforehand, and aren't among this design's timed runs.", "check_against_measurements": {"summary": "The work of adhesion was compared with published wetting, mostly read at second hand (Harding 1970, Ogino 1973, Li 1992, Gladkikh 2015, and others). Nearly all is of liquid drops, whose works were divided by 0.78, the median ratio of the liquids' measured tensions to the calculated surface energies. On 46 pairs, changes were 0.73 J/m² off, against 0.84 for predicting none, but changes of substrate alone were no better than predicting none, and Fe, Co and Ni on silica came out about 1 J/m² too low. So the least change is supported only for a change of metal. A single contact angle, fitted to all pairs, does better, at 0.60. Pairs that reacted in the laboratory were left out, though some are allowed here, such as Ti on MgO. The angle was not scored, and the height and the barrier are unchecked. Three pairs that were found later, on Y₂O₃ and BaTiO₃, were missed by 0.4 to 0.6 J/m², and leave those figures nearly as they are. Only 16 of the listed crystals were compared, so the rest are unchecked, as are films of Sb, Bi and compounds.", "properties": {"work of adhesion": {"bar": "missed, with an error in a change of 0.73 J/m² where at most 0.45 was allowed, and 73% of signs right where 80% were needed", "least_change_taken_as_resolved": "0.8 J/m²"}}, "failed": {"a work of adhesion's change between two substrates": "an error in a change of 0.68 J/m², against a bar of 0.45 and 0.60 for predicting no change"}}, "caution": "Some of these results are doubtful; see the notes after them.", "work_of_adhesion_J_per_m2": 0.24, "work_to_part_J_per_m2": 0.24, "work_to_part_before_sides_relax_J_per_m2": 0.27, "work_to_part_by_PET_MAD_J_per_m2": 0.26, "given_back_as_sides_relax_J_per_m2": {"film": 0.02, "ceramic": 0.01}, "contact_angle_degrees": 34, "metal_surface_energy_J_per_m2": 0.13, "ceramic_surface_energy_mean_of_both_faces_J_per_m2": 1.17, "first_layer_above_highest_ceramic_atom_angstrom": 2.9, "first_layer_to_nearest_ceramic_atom": {"K–O": {"least_angstrom": 2.86, "mean_angstrom": 3.12, "film_atoms": 6, "film_atoms_near_the_least": 4, "near_means_within_angstrom": 0.35}, "K–Th": {"least_angstrom": 4.06, "mean_angstrom": 4.13, "film_atoms": 6, "film_atoms_near_the_least": 6, "near_means_within_angstrom": 0.35}}, "in_the_top_angstrom_of_a_cell_of_the_bare_face": "1 O and 1 Th", "area_angstrom2": 121.6, "film_principal_strains": [0.0401, -0.0192], "angle_as_laid_between_film_shortest_in_plane_bond_and_face_shortest_repeat_degrees": 13.9, "k_mesh": [3, 2, 1], "electron_barrier_with_HSE06_edges_eV": 1.04, "ceramic_HSE06_gap_on_its_mesh_eV": 6.26, "barrier_range_over_the_middle_atoms_eV": 0.21, "barrier_definition": "The bulk's HSE06 conduction edge, lined up on the electrostatic potential at the slab's middle atoms, less the slab's r²SCAN+rVV10 Fermi level. The range is the span of those atoms' line-ups. That span is between single sites of a thin, relaxed slab, and isn't the mean's error. In 173 test designs the innermost atoms alone moved the mean by at most about 0.25 eV.", "bulk_HSE06_and_r2SCAN_edges_seconds_on_16_CPUs": 8, "structure_relaxed_by_PET_MAD": {"cell_angstrom": [[7.901, 6.842, 0.0], [-5.926, 10.264, 0.0], [0.0, 0.0, 33.205]], "elements": ["O", "O", "O", "O", "O", "O", "O", "O", "O", "Th", "Th", "Th", "Th", "Th", "Th", "Th", "Th", "Th", "O", "O", "O", "O", "O", "O", "O", "O", "O", "O", "O", "O", "O", "O", "O", "O", "O", "O", "Th", "Th", "Th", "Th", "Th", "Th", "Th", "Th", "Th", "O", "O", "O", "O", "O", "O", "O", "O", "O", "O", "O", "O", "O", "O", "O", "O", "O", "O", "Th", "Th", "Th", "Th", "Th", "Th", "Th", "Th", "Th", "O", "O", "O", "O", "O", "O", "O", "O", "O", "K", "K", "K", "K", "K", "K", "K", "K", "K", "K", "K", "K", "K", "K", "K", "K", "K", "K", "K", "K", "K", "K", "K", "K"], "positions_angstrom": [[-0.001, 9.124, 5.5], [1.974, 12.545, 5.5], [-3.952, 9.124, 5.5], [1.974, 5.703, 5.5], [3.949, 9.124, 5.5], [-1.977, 5.703, 5.5], [-1.977, 12.545, 5.5], [5.924, 5.703, 5.5], [-0.001, 2.282, 5.5], [-1.977, 7.984, 6.263], [-0.002, 11.405, 6.263], [1.973, 14.827, 6.263], [-0.002, 4.563, 6.263], [1.973, 7.984, 6.263], [3.948, 11.405, 6.263], [-3.953, 11.405, 6.263], [3.948, 4.563, 6.263], [5.924, 7.984, 6.263], [3.949, 13.685, 7.082], [-1.977, 10.264, 7.082], [-0.001, 13.685, 7.082], [5.924, 10.264, 7.082], [-0.001, 6.842, 7.082], [1.974, 10.264, 7.082], [7.9, 6.842, 7.082], [1.974, 3.421, 7.082], [3.949, 6.842, 7.082], [-1.975, 7.982, 8.637], [-0.0, 11.404, 8.637], [1.975, 14.825, 8.637], [-0.0, 4.561, 8.637], [1.975, 7.982, 8.637], [3.95, 11.404, 8.637], [-3.951, 11.404, 8.637], [3.95, 4.561, 8.637], [5.926, 7.982, 8.637], [-3.95, 6.842, 9.46], [-1.975, 10.264, 9.46], [0.0, 13.685, 9.46], [-1.975, 3.421, 9.46], [0.0, 6.842, 9.46], [1.975, 10.264, 9.46], [0.0, 0.0, 9.46], [1.975, 3.421, 9.46], [3.95, 6.842, 9.46], [0.012, 9.124, 10.332], [1.979, 12.545, 10.335], [-3.949, 9.122, 10.317], [1.965, 5.698, 10.32], [3.955, 9.131, 10.328], [-1.969, 5.711, 10.343], [-1.984, 12.54, 10.324], [5.915, 5.7, 10.31], [-0.016, 2.285, 10.319], [-3.941, 6.848, 11.895], [-1.964, 10.24, 11.87], [-0.01, 13.685, 11.864], [-1.987, 3.444, 11.896], [0.006, 6.851, 11.908], [1.984, 10.262, 11.894], [-5.943, 10.255, 11.85], [1.946, 3.419, 11.866], [3.933, 6.843, 11.862], [0.017, 9.14, 12.671], [1.96, 12.565, 12.672], [-3.959, 9.132, 12.654], [1.974, 5.683, 12.659], [3.958, 9.127, 12.668], [-1.974, 5.714, 12.694], [-1.993, 12.531, 12.648], [5.904, 5.699, 12.648], [-0.015, 2.264, 12.65], [-1.949, 8.016, 13.576], [-0.025, 11.421, 13.468], [1.956, 14.866, 13.497], [-0.006, 4.54, 13.563], [2.045, 7.962, 13.568], [3.921, 11.446, 13.572], [-3.982, 11.38, 13.436], [3.926, 4.544, 13.477], [5.912, 7.955, 13.476], [1.835, 16.563, 16.347], [2.081, 21.259, 16.422], [0.361, 25.58, 16.307], [6.756, 20.045, 16.621], [4.972, 24.525, 16.192], [-2.429, 22.061, 16.435], [1.037, 14.434, 20.252], [-0.14, 19.023, 19.934], [-0.325, 23.527, 20.247], [4.47, 17.91, 20.008], [4.267, 22.451, 20.236], [3.154, 27.014, 20.003], [2.78, 16.165, 23.956], [2.122, 20.727, 23.956], [1.463, 25.288, 23.956], [6.731, 19.586, 23.956], [6.072, 24.148, 23.956], [-2.487, 21.867, 23.956], [0.805, 14.454, 27.705], [0.146, 19.016, 27.705], [-0.512, 23.578, 27.705], [4.755, 17.876, 27.705], [4.097, 22.437, 27.705], [3.439, 26.999, 27.705]]}, "structure_relaxed_by_DFT": {"cell_angstrom": [[7.901, 6.842, 0.0], [-5.926, 10.264, 0.0], [0.0, 0.0, 33.205]], "elements": ["O", "O", "O", "O", "O", "O", "O", "O", "O", "Th", "Th", "Th", "Th", "Th", "Th", "Th", "Th", "Th", "O", "O", "O", "O", "O", "O", "O", "O", "O", "O", "O", "O", "O", "O", "O", "O", "O", "O", "Th", "Th", "Th", "Th", "Th", "Th", "Th", "Th", "Th", "O", "O", "O", "O", "O", "O", "O", "O", "O", "O", "O", "O", "O", "O", "O", "O", "O", "O", "Th", "Th", "Th", "Th", "Th", "Th", "Th", "Th", "Th", "O", "O", "O", "O", "O", "O", "O", "O", "O", "K", "K", "K", "K", "K", "K", "K", "K", "K", "K", "K", "K", "K", "K", "K", "K", "K", "K", "K", "K", "K", "K", "K", "K"], "positions_angstrom": [[-0.001, 9.124, 5.5], [1.974, 12.545, 5.5], [-3.952, 9.124, 5.5], [1.974, 5.703, 5.5], [3.949, 9.124, 5.5], [-1.977, 5.703, 5.5], [-1.977, 12.545, 5.5], [5.924, 5.703, 5.5], [-0.001, 2.282, 5.5], [-1.977, 7.984, 6.263], [-0.002, 11.405, 6.263], [1.973, 14.827, 6.263], [-0.002, 4.563, 6.263], [1.973, 7.984, 6.263], [3.948, 11.405, 6.263], [-3.953, 11.405, 6.263], [3.948, 4.563, 6.263], [5.924, 7.984, 6.263], [3.949, 13.685, 7.082], [-1.977, 10.264, 7.082], [-0.001, 13.685, 7.082], [5.924, 10.264, 7.082], [-0.001, 6.842, 7.082], [1.974, 10.264, 7.082], [7.9, 6.842, 7.082], [1.974, 3.421, 7.082], [3.949, 6.842, 7.082], [-1.975, 7.982, 8.637], [-0.0, 11.404, 8.637], [1.975, 14.825, 8.637], [-0.0, 4.561, 8.637], [1.975, 7.982, 8.637], [3.95, 11.404, 8.637], [-3.951, 11.404, 8.637], [3.95, 4.561, 8.637], [5.926, 7.982, 8.637], [-3.95, 6.842, 9.46], [-1.975, 10.264, 9.46], [0.0, 13.685, 9.46], [-1.975, 3.421, 9.46], [0.0, 6.842, 9.46], [1.975, 10.264, 9.46], [0.0, 0.0, 9.46], [1.975, 3.421, 9.46], [3.95, 6.842, 9.46], [0.012, 9.12, 10.291], [1.98, 12.545, 10.29], [-3.948, 9.118, 10.28], [1.97, 5.701, 10.284], [3.957, 9.126, 10.286], [-1.971, 5.71, 10.294], [-1.978, 12.542, 10.284], [5.918, 5.701, 10.278], [-0.008, 2.282, 10.282], [-3.937, 6.844, 11.863], [-1.965, 10.244, 11.836], [0.006, 13.687, 11.833], [-1.982, 3.446, 11.856], [0.01, 6.84, 11.869], [1.994, 10.261, 11.853], [-5.927, 10.254, 11.825], [1.96, 3.426, 11.835], [3.936, 6.842, 11.842], [0.026, 9.131, 12.668], [1.962, 12.561, 12.665], [-3.948, 9.126, 12.655], [1.98, 5.687, 12.666], [3.967, 9.13, 12.663], [-1.97, 5.71, 12.691], [-1.984, 12.532, 12.646], [5.914, 5.698, 12.652], [-0.002, 2.262, 12.649], [-1.944, 8.007, 13.49], [-0.004, 11.415, 13.387], [1.968, 14.856, 13.435], [-0.001, 4.539, 13.49], [2.019, 7.978, 13.489], [3.935, 11.425, 13.498], [-3.963, 11.39, 13.37], [3.948, 4.536, 13.402], [5.933, 7.97, 13.385], [1.9, 16.51, 16.4], [1.968, 21.24, 16.323], [0.309, 25.575, 16.307], [6.623, 20.08, 16.7], [4.844, 24.642, 16.3], [-2.444, 22.012, 16.344], [0.979, 14.429, 20.301], [-0.093, 19.006, 19.979], [-0.41, 23.529, 20.197], [4.523, 17.889, 20.117], [4.191, 22.424, 20.212], [3.182, 27.028, 20.036], [2.775, 16.161, 23.911], [2.117, 20.723, 23.911], [1.458, 25.285, 23.911], [6.726, 19.583, 23.911], [6.067, 24.144, 23.911], [-2.492, 21.864, 23.911], [0.8, 14.451, 27.66], [0.142, 19.012, 27.66], [-0.517, 23.574, 27.66], [4.75, 17.872, 27.66], [4.092, 22.434, 27.66], [3.434, 26.995, 27.66]]}, "notes_on_the_results": {"warnings": ["The first layer's atoms have moved sideways against one another by 0.5 Å in rms, so that layer has turned or rearranged under the rest of the film, and the results are for that structure. In PET-MAD this placing takes 0.26 J/m² to part, against a median of 0.26 for all 16."]}, "run_times": ["search of a film's placings with PET-MAD (105 atoms): 95 s on 16 vCPUs (AMD EPYC).", "r²SCAN+rVV10 relaxation of a slab, 5 runs (24 to 105 atoms): 18 to 506 s each on 16 vCPUs (AMD EPYC, Intel Xeon).", "r²SCAN+rVV10 levels of a slab (105 atoms): 84 s on 16 vCPUs (AMD EPYC)."]}